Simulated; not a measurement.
{"formula": "ZnMn2O4", "space_group": "Cm", "property": "relaxed structure and formation energy", "method": {"name": "r²SCAN+U (U = 1.7 eV on Mn)", "program": "dft", "known_error": "On oxides and halides with a U in our tests, it missed measured formation enthalpies by 0.03 eV per atom and volumes by 1% on average. Its competing phases and elements may have used any of our builds. Put on one zero, their energies agreed within 0.13 meV per atom in nine of ten, but about one magnetic run in fifty ended in another state."}, "notes": ["A learned potential took the relaxation's first steps, and DFT finished it. No distortion of lower symmetry was looked for, except any that an order of spins or orbitals brings, so the crystal may be unstable against one.", "The hull is built from a list of measured and predicted phases of these elements, in the same method. Most of those were relaxed by a learned potential and then loosely by DFT, which in a few left the potential's cell as it was.", "The energies of the metals with a U, and of O₂, F₂ and Cl₂, each have a shift that is fitted to measured formation enthalpies.", "A label such as Zn1 counts that element's sites, in the structure's order.", "The formation energy is relative to hcp Zn, Mn's fitted energy and O₂'s fitted energy.", "Its gap is called direct or indirect in the zone of the magnetic cell, which is twice as large as the crystal's primitive cell and folds its bands.", "In our tests on oxides, the gap in r²SCAN with a U missed measured ones by 0.5 eV on average, and was about as often too wide as too narrow.", "r²SCAN+U can choose the wrong magnetic order, or give one to a crystal that really has none.", "With a U, an order of the d orbitals can distort a crystal far more than it really does."], "caution": "Some of these results are doubtful; see the notes after them.", "values": {"formation_energy_eV_per_atom": -1.921, "energy_above_hull_meV_per_atom": 49, "band_gap_eV": 0.76, "gap_is_direct": false, "least_direct_gap_eV": 1.02, "density_g_per_cm3": 5.26, "volume_Å3_per_atom": 10.79, "magnetic_order": "antiferromagnetic", "kind_of_order_is_decided_in_this_method": true, "net_moment_μB_per_formula_unit": 0.0, "dimensions_of_bonding": 3, "is_polar": true, "nearest_neighbours_Å": {"Mn–O": 1.89, "Zn–O": 1.95}, "neighbours": {"Zn1": "4 O (1 at 1.95, 1 at 1.98 and 2 at 2.01 Å) [ZnO₄ tetrahedron]", "Zn2": "6 O (1 at 2.05, 1 at 2.06 and 4 at 2.12 Å) [ZnO₆ octahedron, angles 78 to 101°]", "Mn1": "6 O at 1.89 to 1.96 Å [MnO₆ octahedron]", "Mn2": "4 O (1 at 1.99, 1 at 2.02 and 2 at 2.04 Å) [MnO₄ tetrahedron]", "Mn3": "6 O at 1.93 to 2.21 Å [MnO₆ octahedron, uneven bonds, angles 79 to 101°]", "O1 and O5": "2 Mn at 1.94 to 1.97 Å and 2 Zn at 1.98 to 2.12 Å", "O2": "3 Mn (1 at 1.91 and 2 at 2.21 Å) and 1 Zn at 1.95 Å", "O3": "4 Mn (1 at 1.89, 1 at 1.99 and 2 at 2.18 Å)", "O4 and O6": "3 Mn at 1.93 to 2.04 Å and 1 Zn at 2.05 to 2.12 Å"}, "shortest_distances_of_other_pairs_Å": {"Zn–Mn": 2.95, "Mn–Mn": 2.98, "Zn–Zn": 3.42}, "lowest_mixture_of_other_formulas": [{"formula": "Zn3Mn9O16", "space_group": "P-4m2", "share_of_atoms": 0.8, "formation_energy_eV_per_atom": -1.992, "structure_is_from": "the Materials Project"}, {"formula": "Zn2MnO4", "space_group": "P4_322", "share_of_atoms": 0.2, "formation_energy_eV_per_atom": -1.81, "structure_is_by_analogy": true}], "energy_above_that_mixture_meV_per_atom": 35}, "measured": ["Measured on ZnMn2O4 (spinel, I41/amd): band gap 1.7 eV (p-type).", "Measured on ZnMn2O4 (hetaerolite, I41/amd): density 5.18 g/cm³.", "Measured on ZnMn2O4 (hetaerolite, I41/amd): density 5.2 g/cm³.", "Measured on ZnMn2O4 (hetaerolite, I41/amd): formation enthalpy -1337 kJ/mol (298.15 K).", "Measured on ZnMn2O4 (hetaerolite, I41/amd): formation enthalpy -1.9796 eV/atom (298.15 K).", "Measured on Mn2ZnO4 (I41/amd): volume 10.80 Å³/atom (diffraction)."], "structure": {"cell": {"a": 10.178, "b": 6.029, "c": 6.046, "beta": 125.49}, "sites": [["Zn", "2a", 0, 0, 0], ["Zn", "2a", 0.374, 0, 0.6035], ["Mn", "2a", 0.3749, 0, 0.1032], ["Mn", "2a", 0.7505, 0, 0.205], ["Mn", "4b", 0.1247, 0.2508, 0.6008], ["O", "2a", 0.1275, 0, 0.4021], ["O", "2a", 0.1441, 0, 0.885], ["O", "2a", 0.6026, 0, 0.3195], ["O", "2a", 0.6191, 0, 0.7952], ["O", "4b", 0.3609, 0.2261, 0.8582], ["O", "4b", 0.3898, 0.2212, 0.348]], "relaxed_in": "r²SCAN+U (U = 1.7 eV on Mn)", "before_relaxation": {"source": "a calculated one from the Alexandria database", "space_group": "R3m", "cell": {"a": 6.09, "c": 14.822}, "sites": [["Zn", "3a", 0, 0, 0], ["Zn", "3a", 0, 0, 0.3807], ["Mn", "3a", 0, 0, 0.6182], ["Mn", "9b", 0.1666, 0.8334, 0.8327], ["O", "3a", 0, 0, 0.2464], ["O", "3a", 0, 0, 0.7542], ["O", "9b", 0.1524, 0.8476, 0.0941], ["O", "9b", 0.1831, 0.8169, 0.5707]]}}, "notes_on_the_results": {"notes": ["The crystal's relaxation began in space group R3m with 14 atoms in the primitive cell, and didn't keep that symmetry.", "Through its 4 O, Zn1 shares corners with 3 Zn (Zn–O–Zn 116 to 121°) and 9 Mn. Through its 6 O, Zn2 shares edges with 6 Mn, and corners with 3 Zn (Zn–O–Zn 116 to 121°) and 3 Mn. Through their 6 O, Mn1 and Mn3 each share edges with 2 Zn and 4 Mn, and corners with 3 Zn and 3 Mn (Mn–O–Mn 120 to 129°). Through its 4 O, Mn2 shares corners with 3 Zn and 9 Mn (Mn–O–Mn 120 to 129°).", "The crystal lies 49 meV per atom above another structure of this formula, a measured one (COD 9012842) in space group I4_1/amd. That structure has a formation energy of −1.969 eV per atom and 10.9 Å³ per atom, and is listed with 14 atoms in its primitive cell. On its own mesh of k-points, that structure's gap is 1.5 eV in r²SCAN+U (a full calculation may find another magnetic order, and a gap that differs by about 1 eV).", "Occupations of the d shells' natural orbitals, out of 1 for each spin, with U = 1.7 eV on Mn: Mn2, majority 0.99 × 2, 0.98, 0.97 × 2 and minority 0.09, 0.08, 0.07, 0.04, 0.03; Mn1, majority 0.99 × 3, 0.53, 0.50 and minority 0.33, 0.28, 0.12 × 2, 0.10; Mn3, majority 1.00, 0.99 × 2, 0.98, 0.48 and minority 0.23, 0.16, 0.08, 0.06, 0.05.", "The electrons with a U may settle in several states, and this is the lowest that a search found in this cell. The orbitals with a U have less symmetry than the starting structure, and the atoms were free to follow."]}, "run_times": {"relaxation_and_ground_state": ["The learned potential PET-OMat, first guess at the structure, which DFT may not use (14 atoms): 8 s on 4 vCPUs (AMD EPYC).", "r²SCAN+U single point, 25 runs (spin-polarised): from 17 s (14 atoms, 5×5×5 k-mesh, light settings) to 71 s (14 atoms, 72 k-points, light settings) on 4 vCPUs (Intel Xeon), summing to 15 min.", "r²SCAN+U single point, 29 runs (spin-polarised): from 7 s (28 atoms, 36 k-points, light settings) to 1.8 min (28 atoms, 392 k-points) on 16 vCPUs, summing to 9.3 min.", "r²SCAN+U search for the lowest filling of the orbitals, 3 runs (spin-polarised, light settings): from 25 s (14 atoms, 16 k-points) to 46 s (28 atoms, 15 k-points) on 4 vCPUs (Intel Xeon), summing to 1.8 min.", "r²SCAN+U relaxation, 7 runs (spin-polarised): from 15 s (14 atoms, 7×7×7 k-mesh, 5 steps) to 72 s (28 atoms, 140 k-points, 7 steps) on 16 vCPUs, summing to 4.7 min.", "r²SCAN+U single point with band energies, 3 runs (28 atoms, 120 k-points, spin-polarised): from 29 s (bands at 28 k-points) to 65 s (bands at 150 k-points) on 16 vCPUs (AMD EPYC), summing to 2.1 min.", "Together these used 5.4 vCPU-hours."]}}